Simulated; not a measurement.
{"compound": "Ti(C14H16Ge)", "formula": "C14H16GeTi", "g_per_mol": 304.8, "ligands_with_charges_guessed_from_their_bond_lengths": {"C14H16Ge": "[CH3][Ge]([CH3])([C]1=CC=CC=C[CH-]1)[c-]1cccc1, bound by 12 C"}, "crystal": "The start is a measured structure (at 133 K, Matthias Tamm et al., 2007, doi:10.1021/om060928l; COD 4063331). As it's used here, it's in Pnma and is made of molecules, with 4 C14H16GeTi in a primitive cell.", "method": "Plane-wave PAW DFT in VASP 6.6.1, at 520 eV, without spin–orbit coupling. rev-vdW-DF2 relaxed the crystal, with its cell and in its starting symmetry unless a mode at Γ proved clearly unstable, and the free molecule. r²SCAN-D4, r²SCAN+rVV10 and, in all but the dearest crystals, PBE0-D4 are single points on those structures. The compound is taken to stay this crystal and to evaporate whole: melting, other crystal forms, the loss of a ligand and decomposition weren't calculated, so a value doesn't show that it can be sublimed. Each molecule is in a cube that keeps it over 9 Å from its images, with a dipole correction. The crystal's k-mesh is 2×2×2 for its energies, in a primitive cell of 7.4×11.9×13.9 Å, and repeats over at least 10.5 Å for its relaxation. PBE0's exact exchange is cut off at 7 Å in both phases. No larger or smaller molecule was tried in the vapour. Its vibrations weren't calculated, so it has no vapour pressure, and the crystal's stability is untested.", "known_errors": ["In a check against measurements, rev-vdW-DF2 met our marks for enthalpies and temperatures, but missed our mark for changes between like compounds. They're mostly halides, carbonyls, cyclopentadienyls and β-diketonates, with no amide or alkoxide. Some vibrations, single points and gases' shapes were redone after its first scores.", "On 69 measured crystals the enthalpy's mean error was 13% in rev-vdW-DF2, 13% in r²SCAN-D4, 19% in r²SCAN+rVV10 and 11% in PBE0-D4, with biases of +8%, +3%, +17% and +3%. Part of that is the measurements', as two of one compound differ by 13% on average, in the 39 that have several. In rev-vdW-DF2 the change between 92 like pairs was off by 14 kJ/mol (81% of its mean size), with the right sign in 40 of the 53 changes of 10 kJ/mol or more.", "On 29, the kelvins at which a measured pressure is reached were off by 8%, 12%, 8% and 12%, in that order of methods, and the pressures by a mean 1.0, 1.6, 1.0 and 1.7 powers of ten. For the 16 metal-organics, hypothetical packings included, log10 of the calculated pressure over the measured one averaged +1.2, +1.9, +0.1 and +2.4, and 9 M(acac)3's entropies of sublimation were 12 to 20% too high, which r²SCAN+rVV10's high enthalpies offset.", "Hypothetical packings were off by 24% in 25 enthalpies and 15% in 6 temperatures, in rev-vdW-DF2. The worst temperature, ZrBr4's, was off by -44%.", "A second DFT program, our DFT code, repeated 44 early crystals' static energies on the same structures. It differed by a mean 1.5% in r²SCAN+rVV10, but was always lower in rev-vdW-DF2: by 4 to 7% for compounds with carbon, and by up to 18% for halides.", "In small crystals, 680 eV (six tested) or finer grids (five) moved the static energies by 0.6% at most. Another 3 Å on the least vacuum and the mesh's least repeat (eleven) moved them by up to 0.3%, or 2% in SbI3. A larger cell for the vibrations moved six crystals' entropies by up to 1.6%, and their lowest optical modes by up to 7%, but in 39 whose first cell had forces of over 0.04 eV/Å it moved the entropy by up to 6%, and in 17 of those a low mode by 10 to 58%. ", "For a random 30 early molecules of over 35 atoms, a longer search of the gas's shapes, from another seed, gained at most 0.6 kJ/mol (0.3% of the static energy). "], "spin": {"net_unpaired_electrons": "0", "about": "The lowest that was found in r²SCAN, for the molecule in its starting shape. It's held in both phases, with the crystal's molecules parallel.", "others_in_kJ_per_mol_above_it": {"2": 131}}, "sublimation": [{"change": "Ti(C14H16Ge), crystal → Ti(C14H16Ge), gas", "static_energy_kJ_per_mol": {"rev-vdW-DF2": 110.0, "r²SCAN-D4": 99.2, "r²SCAN+rVV10": 114.6, "PBE0-D4": 97.7, "range": "16.9 kJ/mol, 16% of their mean size"}, "enthalpy_at_298_K_kJ_per_mol_guessed_as_2RT_less": {"rev-vdW-DF2": 105.1, "r²SCAN-D4": 94.2, "r²SCAN+rVV10": 109.6, "PBE0-D4": 92.8, "range": "16.8 kJ/mol, 17% of their mean size"}}], "parts_of_the_first_static_energy_kJ_per_mol": {"parting_the_rigid_molecules_in_rev-vdW-DF2": 111.6, "their_relaxing_in_the_gas_in_rev-vdW-DF2": -1.6, "the_D4_term_of_r²SCAN-D4": 61.4, "the_D4_term_of_PBE0-D4": 101.7}, "in_rev-vdW-DF2": {"mean_bonds_Å": {"measured": {"Ti–C": 2.263}, "relaxed_crystal": {"Ti–C": 2.266}, "gas": {"Ti–C": 2.262}}, "crystal": {"density_g_per_cm3": 1.643, "short_contacts_between_molecules_Å": {"C···H": 2.65, "H···H": 2.27, "C···C": 3.46, "Ti···C": 4.34}, "space_group": "Pnma", "hall_symbol": "-P 2ac 2n", "cell_Å_and_degrees": [7.442, 11.892, 13.925, 90.0, 90.0, 90.0], "fractional_sites": "Ge 0.6717 0.2500 0.3926; Ti 0.9134 0.2500 0.5757; C 0.5855 0.1137 0.3295; C 0.8538 0.1901 0.7265; C 0.7735 0.1158 0.6589; C 0.1798 0.1901 0.5018; C 0.6740 0.1421 0.5738; C 0.0307 0.1533 0.4456; C 0.6312 0.2500 0.5333; C 0.9356 0.2500 0.4099; H 0.4434 0.1000 0.3478; H 0.6638 0.0392 0.3506; H 0.5962 0.1254 0.2513; H 0.9417 0.1507 0.7796; H 0.8032 0.0268 0.6694; H 0.2771 0.1374 0.5392; H 0.6473 0.0690 0.5280; H 0.9917 0.0660 0.4339"}, "gas": {"Ti(C14H16Ge)": {"search": "The learned potential OrbMol-v2 relaxed 16 shaken starts, with any groups turned, and no other isomer tried. DFT relaxed the shape that it has in the crystal's start, and the potential's lowest. They ended within 0.3 kJ/mol.", "ligand_atoms_at_bonding_distance": "Ti has 12 C", "dipole_D": 1.32, "structure_Å": "Ge 0.563 1.734 -0.038; Ti -0.328 -1.217 0.027; C 0.897 2.735 -1.686; C 0.869 2.815 1.564; C -2.214 -2.222 -0.677; C -2.226 -2.187 0.748; C -1.874 -1.176 -1.580; C -1.900 -1.098 1.605; C 1.699 -2.185 -0.644; C 1.687 -2.150 0.780; C -1.419 0.150 -1.297; C -1.440 0.213 1.264; C 1.645 -0.842 -1.114; C 1.626 -0.785 1.182; C -1.182 0.785 -0.029; C 1.596 0.050 0.012; H 0.151 3.534 -1.800; H 0.848 2.078 -2.565; H 1.899 3.184 -1.643; H 0.122 3.618 1.626; H 0.806 2.202 2.473; H 1.872 3.262 1.515; H -2.386 -3.201 -1.130; H -2.405 -3.142 1.246; H -1.837 -1.462 -2.634; H -1.882 -1.331 2.672; H 1.739 -3.081 -1.261; H 1.716 -3.014 1.441; H -1.057 0.685 -2.178; H -1.093 0.791 2.124; H 1.607 -0.544 -2.160; H 1.570 -0.436 2.211"}}}, "run_times": ["r²SCAN single point on a molecule, to choose its spin, in VASP, 2 runs (32 atoms): 98 to 157 s each on 16 vCPUs (AMD EPYC).", "rev-vdW-DF2 relaxation of a crystal and its cell in VASP (128 atoms): 869 s on 16 vCPUs (AMD EPYC).", "single points on a crystal, up to r²SCAN+rVV10, in VASP (128 atoms): 337 s on 16 vCPUs (AMD EPYC).", "single points on a crystal, up to PBE0, in VASP (128 atoms): 3,656 s on 16 vCPUs (Intel Xeon).", "rev-vdW-DF2 single point on a molecule in its crystal's shape, in VASP (32 atoms): 131 s on 16 vCPUs (AMD EPYC).", "a search of a molecule's shapes, with the learned potential OrbMol-v2 (32 atoms): 77 s on 8 vCPUs (AMD EPYC).", "rev-vdW-DF2 relaxation of a molecule in VASP, 2 runs (32 atoms): 700 to 1,123 s each on 16 vCPUs (AMD EPYC, Intel Xeon).", "single points on a molecule, up to r²SCAN+rVV10, in VASP (32 atoms): 368 s on 16 vCPUs (AMD EPYC).", "single points on a molecule, up to PBE0, in VASP (32 atoms): 291 s on 16 vCPUs (AMD EPYC)."]}